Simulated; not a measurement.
{"what": "The passage of one Hf atom through monolayer 1T-PtSe₂ with one Se vacancy in the upper face.", "series": ["Metals through monolayer 1T-PtSe₂ with one Se vacancy in the upper face (the metal changes)", "Hf through openings in monolayer 1T-PtSe₂ (the opening changes)", "Hf through sheets with one chalcogen vacancy in the upper face (the sheet changes)"], "method": "Plane-wave PAW DFT in our DFT code, with a smooth cutoff about 570 eV, Gaussian smearing of 0.01 eV, a dipole correction and a search for lower electronic states at each minimum and top. Structures, and every value that names no other method, are from r²SCAN+rVV10 on Γ alone, at its own lattice constant. The values of HSE06+rVV10, rev-vdW-DF2, RPBE are single points at those structures, and not their own minima or saddles. HSE06's rVV10 has our DFT code's own fitted damping. RPBE has no dispersion. Each value under energies includes the change that r²SCAN+rVV10 gave on a Γ-centred 3×3 k-mesh. The periodic cell is neutral, with one guest, and the sheet free-standing, with no substrate, metal film or field. Energies are static, with no zero-point or thermal terms, and with collinear spin and no spin–orbit coupling.", "search": "The learned potential PET-MAD-S 1.6 proposed the structures: it dropped the atom on up to ten spots of each face (or of one, where they're alike) and put it at 16 random places in the sheet, all within 2.7 Å of the defect's middle, and relaxed 12 ways through, of which 1 had its minima relaxed in DFT. The minima and tops given here were then relaxed in r²SCAN+rVV10, with every atom free and the cell fixed, the tops by a climbing elastic band. The atom was also dropped into the widest channel in r²SCAN+rVV10 itself. The path is the lowest over all those hops, which may be joined through copies by symmetry. Hops that looked far lower than the highest weren't climbed. No path was tried on which the atom stays behind in place of one of the sheet's, so a lower route may exist.", "lab_check": "The barriers are unchecked, as we found no measured one for a metal's passage through a known opening. Against related measurements, mostly on supported sheets or bulk crystals, r²SCAN+rVV10 missed two of our marks. Taking a top under the free atom's energy plus 0.3 eV as passable, it gave 4 of 5 reported outcomes (3 of them inferred with DFT's help), but not the only one that was blocked, Au at bilayer silica. For K on graphene it gave a binding 46% (0.46 eV) stronger, and a height just over 7% lower, than those on graphite, against marks of 25% and 7%. It met our marks on 6 bond lengths in graphene's holes (1.2% off on average; 4 are EXAFS fits of N-doped carbon powders) and on adatoms' sites and magnetism (5 of 6 right, but not Co's site).", "known_errors": "The search can miss a lower path or minimum. A second one, with other random starts and twice the effort, moved 5 of 58 random cases' barriers by over 0.1 eV: one down by 0.4 eV (53%), and four up by 8 to 14%. Another learned potential led DFT to a barrier over 0.1 eV lower in 2 of 27 (by 4 to 5%), and to such a deeper minimum in 1 of 28 (by 7% of its binding). Cells about twice as large moved 10 barriers by 0.05 eV on average (1.5% of their mean, but 45% of the smallest), and their binding energies by up to 7%, though the cases that depend most on the k-mesh weren't among them. In 4 cases VASP, on the same structures, differed by up to 0.02 eV in the barrier (at most 8%) and up to 0.13 eV in the binding energy (29% of that one).", "definitions": "A minimum counts if the guest has pulled none of the sheet's atoms from its place and lies within 3.5 Å of the defect's axis, or else only where no other was found. A landing is the lowest such one that an atom dropped from that side relaxed into, which can lie within the sheet, or at which the proposed paths stopped at over 1.8 Å from the middle on that side, if the way from there has the same top. A barrier is the path's top over that landing, so it leaves out the energy to get away again afterwards. The binding energy is the free atom's and the empty sheet's, less that of the deepest minimum that counts, which needn't lie on the path. A height is over the sheet's middle plane, as that lies about the atom. The solid metal is hcp Hf.", "doubts": ["Some of these results are doubtful; see the notes after them."], "empty_sheet": {"cell": "Pt16Se31", "unstrained_lattice_constant_A": 3.684, "faces_are_alike": false, "widest_straight_channel_radius_to_the_nuclei_A": 2.09, "cell_moment_muB": {"r²SCAN+rVV10": 0.0, "HSE06+rVV10": 0.0, "rev-vdW-DF2": 0.0, "RPBE": 0.0}, "highest_filled_and_lowest_empty_level_from_the_upper_vacuum_eV": {"r²SCAN+rVV10": [-5.75, -4.65], "HSE06+rVV10": [-5.93, -4.52]}, "about": "This is the lowest form that was found from starts near the plain cut. One whose atoms have hopped to other sites could be lower.", "largest_move_as_the_opening_relaxed_A": 0.09}, "free_atom_moment_muB": {"r²SCAN+rVV10": 2.0, "HSE06+rVV10": 2.0, "rev-vdW-DF2": 2.0, "RPBE": 2.0}, "outcome": "On the way from below the atom meets a trap, out of which it has to climb about 1.0 eV in r²SCAN+rVV10, more than the barrier from that side.", "energies": {"barrier_from_above_eV": {"r²SCAN+rVV10": 3.63, "HSE06+rVV10": 3.81, "rev-vdW-DF2": 3.16, "RPBE": 2.93}, "barrier_from_below_eV": {"r²SCAN+rVV10": 0.2, "HSE06+rVV10": 0.34, "rev-vdW-DF2": 0.17, "RPBE": 0.14}, "binding_energy_eV": {"r²SCAN+rVV10": 7.89, "HSE06+rVV10": 7.99, "rev-vdW-DF2": 7.39, "RPBE": 6.44}, "top_over_the_free_atom_eV": {"r²SCAN+rVV10": -4.26, "HSE06+rVV10": -4.17, "rev-vdW-DF2": -4.23, "RPBE": -3.5}, "deepest_minimum_over_the_solid_metal_eV": {"r²SCAN+rVV10": -1.21}, "top_over_the_solid_metal_eV": {"r²SCAN+rVV10": 2.42}}, "agreement": {"barrier_from_above": "The 4 functionals span 0.88 eV (24% of r²SCAN+rVV10's value), and agree on the sign.", "binding_energy": "The 4 functionals span 1.55 eV (20% of r²SCAN+rVV10's value), and agree on the sign.", "top_over_the_free_atom": "The 4 functionals span 0.76 eV (18% of r²SCAN+rVV10's value), and agree on the sign."}, "rates": {"about": "log₁₀ of the passages a second of an atom at the upper landing, by Arrhenius's law with an assumed, and not calculated, attempt frequency of 10¹³ per second. It leaves out getting away on the far side, and the atom's leaving by easier ways.", "at_100_C": {"r²SCAN+rVV10": -36.0, "HSE06+rVV10": -38.5, "rev-vdW-DF2": -29.7, "RPBE": -26.6, "spread_in_decades": 11.9}, "at_400_C": {"r²SCAN+rVV10": -14.2, "HSE06+rVV10": -15.5, "rev-vdW-DF2": -10.7, "RPBE": -8.9, "spread_in_decades": 6.6}}, "landing_from_above": {"height_A": 1.21, "nearest_neighbours_A": {"Pt": [2.5, 2.5, 2.5]}, "guest_hirshfeld_moment_muB": 0.0, "guest_bader_charge_e": 1.79, "largest_move_of_a_sheet_atom_A": 0.26, "cell_moment_muB": {"r²SCAN+rVV10": 0.0, "HSE06+rVV10": 0.0, "rev-vdW-DF2": 0.0, "RPBE": 0.0}, "highest_filled_and_lowest_empty_level_from_the_upper_vacuum_eV": {"r²SCAN+rVV10": [-5.46, -4.1], "HSE06+rVV10": [-5.7, -3.98]}}, "landing_from_below": {"height_A": -2.32, "nearest_neighbours_A": {"Se": [2.45, 2.45, 2.45], "Pt": [3.06, 3.06, 3.06]}, "guest_hirshfeld_moment_muB": 0.3, "guest_bader_charge_e": 1.59, "largest_move_of_a_sheet_atom_A": 0.29, "cell_moment_muB": {"r²SCAN+rVV10": 2.0, "HSE06+rVV10": 2.0, "rev-vdW-DF2": 2.0, "RPBE": 2.0}, "highest_filled_and_lowest_empty_level_from_the_upper_vacuum_eV": {"r²SCAN+rVV10": [-5.15, -4.88], "HSE06+rVV10": [-5.41, -4.56]}}, "top_of_the_path": {"height_A": -2.22, "nearest_neighbours_A": {"Se": [2.43, 2.46, 2.47], "Pt": [2.96, 3.0, 3.07]}, "guest_hirshfeld_moment_muB": 0.45, "guest_bader_charge_e": 1.6, "largest_move_of_a_sheet_atom_A": 0.55, "cell_moment_muB": {"r²SCAN+rVV10": 0.0, "HSE06+rVV10": 2.0, "rev-vdW-DF2": 2.0, "RPBE": 0.0}, "highest_filled_and_lowest_empty_level_from_the_upper_vacuum_eV": {"r²SCAN+rVV10": [-5.11, -4.78], "HSE06+rVV10": [-5.42, -4.7]}, "energy_of_bending_the_sheet_alone_eV": 1.64}, "lower_minimum_with_an_atom_of_the_sheet_out_of_its_place": {"under_the_deepest_that_counts_eV": 1.58, "height_A": -0.18, "from_the_axis_A": 2.34, "nearest_neighbours_A": {"Pt": [2.55], "Se": [2.64, 2.64, 2.66, 2.72, 2.74]}, "sheet_bonds_opened": ["Pt–Se from 2.47 to 3.49 Å", "Pt–Se from 2.50 to 3.65 Å", "Pt–Se from 2.52 to 5.19 Å", "Pt–Se from 2.47 to 3.50 Å", "Pt–Se from 2.50 to 3.63 Å"], "sheet_bonds_made": ["Pt–Pt from 3.62 to 2.58 Å", "Pt–Pt from 3.62 to 2.58 Å"]}, "path": {"about": "From above to below, in r²SCAN+rVV10, without the finer mesh. Energies count from the landing from above, and the images' include the smearing's entropy.", "steps": [{"minimum_eV": 0.0, "height_A": 1.21, "nearest_neighbours_A": {"Pt": [2.5, 2.5, 2.5]}}, {"hop": "climbed", "top_eV": 3.3, "images_height_A": [1.21, 0.51, -0.06, -0.4, -1.32, -2.22, -2.32], "images_eV": [0.0, 1.23, 0.43, 1.19, 2.25, 3.3, 3.16], "images_cell_moment_muB": [0.0, 0.0, 2.0, 0.0, 0.0, 0.0, 2.0], "its_dips_relaxed": [{"minimum_eV": 0.24, "height_A": 0.1, "nearest_neighbours_A": {"Pt": [2.48, 2.67, 2.67], "Se": [2.59, 2.59]}}]}, {"minimum_eV": 3.16, "height_A": -2.32, "nearest_neighbours_A": {"Se": [2.45, 2.45, 2.45], "Pt": [3.06, 3.06, 3.06]}}], "crosses_this_far_from_the_axis_A": 0.7}, "structures": {"about": "Cartesian positions in Å, from r²SCAN+rVV10, of the guest and of 24 of the sheet's atoms about its way.", "cell": [[14.737, 0.0, 0.0], [-7.368, 12.763, 0.0], [0.0, 0.0, 17.0]], "empty": ["Pt -1.81 1.04 -0.08", "Se -1.84 -1.06 -1.37", "Se -1.80 3.12 1.31", "Se -3.71 2.14 -1.32", "Pt 1.83 -5.30 0.03", "Pt 0.00 -2.09 -0.08", "Se 1.81 -3.12 1.31", "Se 0.00 -4.29 -1.31", "Pt 1.81 1.04 -0.08", "Se 3.61 0.00 1.31", "Se 1.84 -1.06 -1.37", "Pt 0.00 4.24 -0.02", "Se 1.80 3.13 1.31", "Se 0.00 2.12 -1.37", "Pt 3.67 -2.12 -0.02", "Se 3.67 -4.26 -1.32", "Pt 5.50 1.06 0.03", "Se 5.52 -1.05 -1.32", "Pt 3.67 4.24 0.03", "Se 3.71 2.14 -1.32", "Se 1.85 5.31 -1.32", "Se -3.61 0.00 1.31", "Pt -3.67 -2.12 -0.02", "Se -1.81 -3.12 1.31"], "landing_from_above": ["Hf 0.00 0.00 1.14", "Pt -1.87 1.08 -0.11", "Se -1.86 -1.07 -1.39", "Se -1.81 3.14 1.32", "Se -3.91 2.26 -1.45", "Pt 1.84 -5.33 0.04", "Pt 0.00 -2.16 -0.11", "Se 1.81 -3.14 1.32", "Se 0.00 -4.51 -1.45", "Pt 1.87 1.08 -0.11", "Se 3.62 0.00 1.32", "Se 1.86 -1.07 -1.39", "Pt 0.00 4.25 -0.01", "Se 1.81 3.13 1.32", "Se 0.00 2.14 -1.39", "Pt 3.68 -2.13 -0.01", "Se 3.68 -4.26 -1.30", "Pt 5.53 1.07 0.04", "Se 5.53 -1.05 -1.30", "Pt 3.69 4.26 0.04", "Se 3.91 2.26 -1.45", "Se 1.85 5.32 -1.30", "Se -3.62 0.00 1.32", "Pt -3.68 -2.13 -0.01", "Se -1.81 -3.14 1.32"], "landing_from_below": ["Hf 0.00 0.00 -2.50", "Pt -1.83 1.06 -0.28", "Se -1.96 -1.13 -1.56", "Se -1.83 3.02 1.25", "Se -3.93 2.27 -1.46", "Pt 1.83 -5.31 0.04", "Pt 0.00 -2.11 -0.28", "Se 1.70 -3.09 1.25", "Se 0.00 -4.54 -1.46", "Pt 1.83 1.06 -0.28", "Se 3.53 0.07 1.25", "Se 1.96 -1.13 -1.56", "Pt 0.00 4.29 0.11", "Se 1.83 3.02 1.25", "Se 0.00 2.27 -1.56", "Pt 3.71 -2.14 0.11", "Se 3.70 -4.25 -1.24", "Pt 5.52 1.07 0.04", "Se 5.53 -1.08 -1.24", "Pt 3.69 4.24 0.04", "Se 3.93 2.27 -1.46", "Se 1.83 5.33 -1.24", "Se -3.53 0.07 1.25", "Pt -3.71 -2.14 0.11", "Se -1.70 -3.09 1.25"], "top_of_the_path": ["Hf 0.13 0.00 -2.45", "Pt -1.79 1.08 -0.31", "Se -1.93 -1.10 -1.66", "Se -1.82 3.02 1.25", "Se -3.87 2.25 -1.41", "Pt 1.83 -5.33 0.03", "Pt 0.01 -2.14 -0.36", "Se 1.70 -3.09 1.20", "Se -0.01 -4.54 -1.45", "Pt 1.81 1.08 -0.27", "Se 3.49 0.04 1.23", "Se 2.01 -1.39 -1.78", "Pt -0.01 4.32 0.17", "Se 1.80 3.10 1.33", "Se 0.03 2.31 -1.59", "Pt 3.69 -2.13 0.06", "Se 3.72 -4.27 -1.25", "Pt 5.50 1.07 0.06", "Se 5.54 -1.07 -1.25", "Pt 3.66 4.23 0.08", "Se 3.78 2.20 -1.36", "Se 1.82 5.35 -1.20", "Se -3.50 0.08 1.22", "Pt -3.70 -2.13 0.11", "Se -1.68 -3.08 1.21"]}, "notes_on_the_results": {"doubts": ["The finer k-mesh moved r²SCAN+rVV10's barrier from 3.30 to 3.63 eV, so it probably depends on the cell's size too."]}, "run_times": ["relaxation with r²SCAN+rVV10 in our DFT code (3 atoms): 9 s on 8 vCPUs (AMD EPYC).", "starting structures, relaxed by the learned potential PET-MAD-S 1.6 (47 atoms): 26 s on 4 vCPUs (AMD EPYC).", "r²SCAN+rVV10 relaxations in our DFT code, with searches for lower electronic states, 21 runs (47 to 48 atoms): 102 to 827 s each on 16 vCPUs (AMD EPYC, AMD EPYC 9755, Intel Xeon).", "a search for resting places and paths, by the learned potential PET-MAD-S 1.6 (48 atoms): 613 s on 8 vCPUs (AMD EPYC).", "r²SCAN+rVV10 climbing elastic band in our DFT code, with a search for lower electronic states at its top (48 atoms): 3,153 s on 16 vCPUs (AMD EPYC).", "single points in our DFT code, with searches for lower electronic states, by r²SCAN+rVV10, rev-vdW-DF2, RPBE, 5 runs (1 to 48 atoms): 104 to 1,960 s each on 16 vCPUs (AMD EPYC).", "HSE06+rVV10 single point in our DFT code, started from r²SCAN+rVV10's, with searches for lower electronic states, 3 runs (48 atoms): 1,533 to 4,341 s each on 16 vCPUs (AMD EPYC, Intel Xeon).", "single points in our DFT code, with searches for lower electronic states, by r²SCAN+rVV10 (47 atoms): 95 s on 16 vCPUs (AMD EPYC).", "HSE06+rVV10 single point in our DFT code, started from r²SCAN+rVV10's, with searches for lower electronic states, 2 runs (1 to 47 atoms): 15 to 42 s each on one H200.", "r²SCAN+rVV10 relaxation of the solid metal in our DFT code (2 atoms): 32 s on 8 vCPUs (AMD EPYC)."]}